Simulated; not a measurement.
{"reaction": "[Cd(C₂H₄NO₂)(H₂O)₄]⁺ + C₂H₄NO₂⁻ ⇌ [Cd(C₂H₄NO₂)₂(H₂O)₂] + 2 H₂O", "what": "Binding of C₂H₄NO₂⁻, to give Cd(II) with 2 × glycinate, at a net charge of 0", "ligand": {"name": "glycinate", "as_a_neutral_molecule": "C₂H₅NO₂", "SMILES_without_its_movable_protons,_and_with_its_donors_numbered": "[NH2:1]CC([O-:2])=[O:3]"}, "about": "An equilibrium in water at 25 °C and infinite dilution, of the sort that decides what wet etches, cleans and polishes dissolve and keep in solution. A complex here has one central atom, and is given in its lowest form found, with whatever number of bound waters that has. Ions and ligands are crossed to fill series, so many of these species would really precipitate, polymerise or react further, or form too slowly to be seen, and none of that is considered.", "series": ["Binding of C₂H₄NO₂⁻, to give M(II) with 2 × glycinate, at a net charge of 0", "Binding of L, with a charge of −1, to give Cd(II) with 2 × L, at a net charge of 0", "Binding of C₂H₄NO₂⁻, to give Cd(II) with n × glycinate, at a net charge of +2 − n"], "method": {"solvent": "There are two models of the water, both inside a continuum. The fuller one gives each solute 12 explicit outer waters, beyond any that are bound to its centre. The other has no outer waters. The continuum has no hydrogen bonds, and hydrates small or highly charged ions too weakly, so without outer waters a reaction that neutralises charge is often too favourable by many powers of ten.", "structures": "The learned potential OrbMol-v2, with a cheap continuum and corrections from DFT, searched the number of bound waters, the donors, the protons' places, the shape and the conformation. The lowest forms were then relaxed in B3LYP-D4 by PySCF, in C-PCM water with SMD's radii, with def2-SVP on H to F, def2-TZVP on heavier atoms (less the main groups' f functions), and diffuse functions on N, chalcogens and halogens. They were ranked by their free energy in ωB97M-V, the main method, less 8 kJ/mol for each bound water, which is our estimate of its gain from outer waters. The lowest was given outer waters, as were any close second and any likely form with one or two more bound waters, which may last only among outer ones. The lowest of those was then taken, by that method and the potential's vibrations, or by DFT's own where those were in doubt. It's used in every method. The model with no outer waters uses the form from which that cluster was begun, which needn't be its own lowest. Except under its clusters, a species is described below as it is with no outer waters.", "outer_waters": "The learned potential searched about 250 arrangements of the outer waters on that form, and B3LYP-D4 relaxed the whole of the likeliest cluster in which the solute keeps its protons and ligands. Its vibrations are from one-sided differences of DFT's forces, less the potential's estimate of their anharmonic error. A solute X has the chemical potential of X(H₂O)₁₂, less that of (H₂O)₁₂ at a twelfth of the liquid's concentration. One minimum so stands for the liquid's many arrangements. Bound waters may come off as it relaxes, which leaves more than 12 outer ones, and those further ones are subtracted at water's own chemical potential. The solute's conformation isn't searched again among the waters, so it may keep an inner hydrogen bond that they would really open. A free ligand, or an ion with only water's ligands, usually has the mean of two or three independent searches. Any CCSD(T) value with outer waters is ωB97M-V's, plus what CCSD(T) changes in the reaction without them, in which each proton is for this counted as H₃O⁺ less H₂O. There is none if a species has another form among the waters.", "free_energies": "All methods share the terms for nuclear motion: a rigid rotor with B3LYP-D4's unscaled harmonic vibrations, from differences of its forces, with Grimme's free-rotor entropy for modes under about 100 cm⁻¹. Small imaginary wavenumbers, which waters' nearly free turns often give, count as real. The terms include the spin's multiplicity and the symmetry number, which for a complex and its clusters is that of its donors on the nearest ideal polyhedron, halved if it's chiral and its ligand isn't. A linear complex has the whole molecule's, if that is larger. Other forms, conformers and orbital degeneracy aren't counted. Solutes are at 1 mol/L, and water is the pure liquid.", "energies": "Final energies are single points by PySCF, in the def2-TZVPD basis with density fitting, in SMD's continuum of water at 25 °C, with SMD18's radii for Br and I and at least 2 Å for each metal. Elements past Kr have def2's scalar-relativistic core potentials, and there is no other relativity, no spin–orbit coupling and no counterpoise correction. The second continuum is C-PCM, with 1.2 times the van der Waals radii (1.32 Å for H, and at least 2.4 Å for metals) and no surface tensions. The values in a vacuum are on the same structures. There most ions with two or more negative charges don't bind their last electrons, which only the basis holds in. CCSD(T) is a composite estimate of its basis limit in a vacuum, with ωB97M-V's solvation energy added: Hartree–Fock in quadruple zeta, MP2's correlation extrapolated from triple and quadruple zeta (both by PySCF), and Psi4's DLPNO-CCSD(T) less its local MP2 in triple zeta, with its normal cut-offs, but for a tight one on pairs and looser ones on triples. The bases are jun-cc-pV(n+d)Z for H, B to F and Al to Cl, cc-pwCVnZ for the d block, and aug-cc-pwCVnZ less its highest diffuse shell for the heavier p block, with core potentials from Cu on. The d block's outer cores and the heavier p block's d shells are correlated, and other cores are frozen. On 14 small reactions of ours, the local approximation was 0.014 eV (0.6% of their mean size) from canonical CCSD(T) on average, and at most 0.04 eV (3%), and bound every complex a little too weakly.", "water": "With outer waters, a water molecule's chemical potential is the step from (H₂O)₁₂ to (H₂O)₁₃, by the means of about 16 searches of each. Without them, it's that of one molecule in the continuum, at 55.34 mol/L.", "properties": "Charges, spins and Wiberg's bond orders are of ωB97M-V's orbitals in SMD, in intrinsic atomic orbitals that are built on the free atoms' Hartree–Fock orbitals. The frontier levels are that calculation's too, where the lowest empty one is often a diffuse state, and the dipole is about the centre of mass.", "tests": "Of 464 species that were searched again with twice the starts, 13 came out over 14 kJ/mol lower with outer waters, which is 2.5 powers of ten in a constant, and 13 as much higher. The largest fall was 25 kJ/mol. Of 925 searches of outer waters on ions that had several, 1 ended over 25 kJ/mol above their middle one, or the lower of two. Such a stray is left out, but wouldn't be noticed in a complex with a ligand, which nearly always has only one. In 189 reactions with no outer waters, ωB97M-V/def2-QZVPPD was 2.9 kJ/mol from the main method on average (4.2% of their free energies' mean size). In 189 reactions with no outer waters, ωB97M-V by Psi4 was 0.9 kJ/mol from the main method on average (1.3% of their free energies' mean size).", "runs": "The runs below include those on rival forms, whose warnings needn't apply to the forms that are used."}, "results": [{"model": "with 12 outer waters", "equation": "[Cd(C₂H₄NO₂)(H₂O)₄]⁺ + C₂H₄NO₂⁻ ⇌ [Cd(C₂H₄NO₂)₂(H₂O)₂] + 2 H₂O", "known_error": "Against 553 binding constants that were measured, or follow from measured constants, ωB97M-V's values with 12 outer waters were 2.5 powers of ten off on average (50% of their mean size), with a mean error of +1.8. The other methods' average misses were: PBE0-D3(BJ) 3.3, r²SCAN-D4 2.9, CCSD(T) 2.5 (on 131). Between like-charged cases that differ only in the ion or the ligand, the 2741 changes were off by 67% of their measured mean size, and 92% of the 1754 of a power of ten or more had the right sign. Within one oxidation state, the 2708 changes were off by 67% of their measured mean size, and 92% of the 1736 of a power of ten or more had the right sign. The check of ωB97M-V, whose marks were 2 powers of ten, 50% and 85%, was missed. For the 172 with a ligand that we class, like this one, as binding by two donors, the mean error was +2.3, with a standard deviation of 1.8. For the 47 with this case's charges, the mean error was +0.0, with a standard deviation of 2.1. For the 25 with this ion, the mean error was +1.1, with a standard deviation of 2.6. For the 20 with this ligand, the mean error was +0.5, with a standard deviation of 1.9.", "scatter": "Independent searches of one solute's outer waters scatter by about 6 kJ/mol, which here is a standard deviation of about 1.5 in the value.", "log₁₀ K of binding": {"ωB97M-V": 2.4, "PBE0-D3(BJ)": 2.4, "r²SCAN-D4": 1.1, "CCSD(T)": 3.2}, "agreement": "The 4 methods agree in sign, and span 2.1, or 88% of ωB97M-V's value. They share the structures and the model of the water, whose errors aren't in that spread."}, {"model": "with no outer waters", "equation": "[Cd(C₂H₄NO₂)(H₂O)₄]⁺ + C₂H₄NO₂⁻ ⇌ [Cd(C₂H₄NO₂)₂(H₂O)₂] + 2 H₂O", "known_error": "Against 553 binding constants that were measured, or follow from measured constants, ωB97M-V's values with no outer waters were 9.3 powers of ten off on average (185% of their mean size), with a mean error of +9.3. The other methods' average misses were: PBE0-D3(BJ) 10.0, r²SCAN-D4 10.1, LC-ωPBE-D3(BJ) 10.4, CCSD(T) 9.1 (on 188). Between like-charged cases that differ only in the ion or the ligand, the 2741 changes were off by 121% of their measured mean size, and 93% of the 1754 of a power of ten or more had the right sign. Within one oxidation state, the 2708 changes were off by 120% of their measured mean size, and 93% of the 1736 of a power of ten or more had the right sign. The check of ωB97M-V, whose marks were 2 powers of ten, 50% and 85%, was missed. For the 172 with a ligand that we class, like this one, as binding by two donors, the mean error was +9.8, with a standard deviation of 4.6. For the 47 with this case's charges, the mean error was +7.4, with a standard deviation of 4.2. For the 25 with this ion, the mean error was +6.9, with a standard deviation of 4.5. For the 20 with this ligand, the mean error was +7.0, with a standard deviation of 3.0.", "log₁₀ K of binding": {"ωB97M-V": 10.0, "PBE0-D3(BJ)": 10.5, "r²SCAN-D4": 10.1, "LC-ωPBE-D3(BJ)": 11.1, "CCSD(T)": 10.8}, "agreement": "The 5 methods agree in sign, and span 1.1, or 11% of ωB97M-V's value. They share the structures and the model of the water, whose errors aren't in that spread.", "in_another_continuum": {"ωB97M-V in C-PCM": 13.5}}], "free_energy's_parts_kJ_per_mol": {"ωB97M-V energy in a vacuum": -467.5, "ωB97M-V SMD solvation": 413.8, "B3LYP-D4 nuclear motion, with spin and symmetry": -3.6, "total with no outer waters": -57.3, "ωB97M-V change to the model with outer waters": 43.7, "total with 12 outer waters": -13.7}, "species": [{"species": "[Cd(C₂H₄NO₂)(H₂O)₄]⁺", "spin": "singlet", "coordination_number": 6, "shape": "octahedral", "opposite_each_other": ["H₂O and H₂O", "H₂O and amine N of C₂H₄NO₂", "H₂O and carboxyl O of C₂H₄NO₂"], "bonds_to_the_centre": [{"donor": "carboxyl O of C₂H₄NO₂", "B3LYP-D4_lengths_Å": [2.298], "ωB97M-V_bond_orders": [0.12]}, {"donor": "amine N of C₂H₄NO₂", "B3LYP-D4_lengths_Å": [2.303], "ωB97M-V_bond_orders": [0.18]}, {"donor": "H₂O", "B3LYP-D4_lengths_Å": [2.342, 2.359, 2.394, 2.398], "ωB97M-V_bond_orders": [0.1, 0.1, 0.09, 0.09]}], "ωB97M-V_charges_e": {"Cd": 1.57, "C₂H₄NO₂": -0.8, "H₂O, on average": 0.06}, "most_positive_proton": {"on": "O", "ωB97M-V_charge_e": 0.432, "B3LYP-D4_bond_length_Å": 0.971}, "ωB97M-V_levels_eV": {"highest filled": -9.904, "lowest empty": 0.386}, "ωB97M-V_dipole_D": 20.94, "ωB97M-V_SMD_solvation_energy_kJ_per_mol": -450.5, "CCSD_T1_diagnostic": 0.0129, "B3LYP-D4_zero_point_energy_kJ_per_mol": 432.2, "symmetry_number": 1, "searched": {"relaxations by the learned potential": 528, "constitutions ranked by DFT": 85, "forms that DFT began to relax": 18}, "other_forms": [{"form": "[Cd(C₂H₄NO₂)(H₂O)₃]⁺", "spin": "singlet", "shape": "trigonal bipyramidal", "donors": {"amine N of C₂H₄NO₂": 1, "carboxyl O of C₂H₄NO₂": 1, "H₂O": 3}, "free_energy_above_it_with_no_outer_waters_kJ_per_mol": {"ωB97M-V": 6.7, "PBE0-D3(BJ)": 3.7, "r²SCAN-D4": 9.2, "LC-ωPBE-D3(BJ)": 2.8}}, {"form": "[Cd(C₂H₄NO₂)(H₂O)₅]⁺", "spin": "singlet", "shape": "octahedral", "donors": {"amine N of C₂H₄NO₂": 1, "H₂O": 5}, "free_energy_above_it_with_no_outer_waters_kJ_per_mol": {"ωB97M-V": 29.8, "PBE0-D3(BJ)": 27.3, "r²SCAN-D4": 24.9, "LC-ωPBE-D3(BJ)": 33.1}}], "forms_compared_with_outer_waters": {"about": "Each is from its own search, and as DFT left it. Their free energies are by ωB97M-V and the learned potential's vibrations, and are unsure by about 10 kJ/mol. ", "forms": [{"form": "[Cd(C₂H₄NO₂)(H₂O)₄]⁺", "spin": "singlet", "shape": "octahedral", "donors": {"amine N of C₂H₄NO₂": 1, "carboxyl O of C₂H₄NO₂": 1, "H₂O": 4}, "free_energy_kJ_per_mol": 0}, {"form": "[Cd(C₂H₄NO₂)(H₂O)₅]⁺", "spin": "singlet", "shape": "pentagonal bipyramidal", "donors": {"amine N of C₂H₄NO₂": 1, "carboxyl O of C₂H₄NO₂": 1, "H₂O": 5}, "free_energy_kJ_per_mol": 10}]}, "its_clusters_with_outer_waters": [{"hydrogen_bonds_given_to_the_outer_waters": 9, "hydrogen_bonds_taken_from_them": 6, "ωB97M-V_charge_on_them_e": 0.2, "B3LYP-D4_bonds_to_the_centre_Å": {"amine N of C₂H₄NO₂": [2.297], "carboxyl O of C₂H₄NO₂": [2.377], "H₂O": [2.342, 2.349, 2.385, 2.387]}, "ωB97M-V_chemical_potential_less_that_with_no_outer_waters_kJ_per_mol": -19.1}]}, {"species": "C₂H₄NO₂⁻", "spin": "singlet", "most_positive_proton": {"on": "N", "ωB97M-V_charge_e": 0.298, "B3LYP-D4_bond_length_Å": 1.021}, "ωB97M-V_most_negative_donor's_charge_e": -0.8, "ωB97M-V_levels_eV": {"highest filled": -9.152, "lowest empty": 1.204}, "ωB97M-V_dipole_D": 8.14, "ωB97M-V_SMD_solvation_energy_kJ_per_mol": -314.9, "CCSD_T1_diagnostic": 0.0159, "B3LYP-D4_zero_point_energy_kJ_per_mol": 174.2, "symmetry_number": 1, "searched": {"relaxations by the learned potential": 132, "constitutions ranked by DFT": 1, "forms that DFT began to relax": 1}, "its_clusters_with_outer_waters": [{"hydrogen_bonds_given_to_the_outer_waters": 0, "hydrogen_bonds_taken_from_them": 6, "ωB97M-V_charge_on_them_e": -0.44, "ωB97M-V_chemical_potential_less_that_with_no_outer_waters_kJ_per_mol": -21.5}, {"hydrogen_bonds_given_to_the_outer_waters": 0, "hydrogen_bonds_taken_from_them": 6, "ωB97M-V_charge_on_them_e": -0.46, "ωB97M-V_chemical_potential_less_that_with_no_outer_waters_kJ_per_mol": -17.7}, {"hydrogen_bonds_given_to_the_outer_waters": 0, "hydrogen_bonds_taken_from_them": 5, "ωB97M-V_charge_on_them_e": -0.42, "ωB97M-V_chemical_potential_less_that_with_no_outer_waters_kJ_per_mol": -10.9}]}, {"species": "[Cd(C₂H₄NO₂)₂(H₂O)₂]", "spin": "singlet", "coordination_number": 6, "shape": "distorted octahedral", "opposite_each_other": ["H₂O and amine N of C₂H₄NO₂", "H₂O and carboxyl O of C₂H₄NO₂", "amine N of C₂H₄NO₂ and carboxyl O of C₂H₄NO₂"], "bonds_to_the_centre": [{"donor": "amine N of C₂H₄NO₂", "B3LYP-D4_lengths_Å": [2.306, 2.322], "ωB97M-V_bond_orders": [0.17, 0.16]}, {"donor": "carboxyl O of C₂H₄NO₂", "B3LYP-D4_lengths_Å": [2.307, 2.343], "ωB97M-V_bond_orders": [0.12, 0.1]}, {"donor": "H₂O", "B3LYP-D4_lengths_Å": [2.444, 2.447], "ωB97M-V_bond_orders": [0.07, 0.07]}], "ωB97M-V_charges_e": {"Cd": 1.54, "C₂H₄NO₂, on average": -0.81, "H₂O, on average": 0.05}, "most_positive_proton": {"on": "O", "ωB97M-V_charge_e": 0.426, "B3LYP-D4_bond_length_Å": 0.971}, "ωB97M-V_levels_eV": {"highest filled": -9.736, "lowest empty": 0.622}, "ωB97M-V_dipole_D": 22.87, "ωB97M-V_SMD_solvation_energy_kJ_per_mol": -290.1, "CCSD_T1_diagnostic": 0.0144, "B3LYP-D4_zero_point_energy_kJ_per_mol": 487.7, "symmetry_number": 0.5, "searched": {"relaxations by the learned potential": 264, "constitutions ranked by DFT": 32, "forms that DFT began to relax": 9}, "other_forms": [{"form": "[Cd(C₂H₄NO₂)₂(H₂O)]", "spin": "singlet", "shape": "trigonal bipyramidal", "donors": {"amine N of C₂H₄NO₂": 2, "carboxyl O of C₂H₄NO₂": 2, "H₂O": 1}, "free_energy_above_it_with_no_outer_waters_kJ_per_mol": {"ωB97M-V": 3.5, "PBE0-D3(BJ)": -0.5, "r²SCAN-D4": 5.0, "LC-ωPBE-D3(BJ)": -0.8}}, {"form": "[Cd(C₂H₄NO₂)₂]", "spin": "singlet", "shape": "tetrahedral", "donors": {"amine N of C₂H₄NO₂": 2, "carboxyl O of C₂H₄NO₂": 2}, "free_energy_above_it_with_no_outer_waters_kJ_per_mol": {"ωB97M-V": 8.8, "PBE0-D3(BJ)": 1.3, "r²SCAN-D4": 12.5, "LC-ωPBE-D3(BJ)": 0.2}}], "B3LYP-D4_harmonic_wavenumbers_cm⁻¹": "3 22 28 38 46 52 56 79 85 93 103 120 124 160 171 194 223 238 246 348 363 392 397 422 426 477 479 546 551 590 591 711 713 898 900 933 937 1033 1038 1083 1085 1159 1160 1311 1312 1356 1357 1404 1405 1443 1445 1571 1574 1590 1592 1595 1601 3060 3062 3116 3118 3494 3496 3565 3568 3757 3758 3834 3837", "B3LYP-D4_atoms_Å": "Cd 0.000 0.000 0.000; N -1.964 -0.135 -1.201; C -2.997 -0.789 -0.386; C -2.446 -1.829 0.605; O -3.269 -2.636 1.091; O -1.210 -1.792 0.902; H -2.285 0.778 -1.526; H -1.766 -0.687 -2.039; H -3.767 -1.274 -1.004; H -3.501 -0.022 0.223; N 1.863 -1.115 -0.823; C 2.738 -1.492 0.295; C 2.660 -0.536 1.496; O 1.644 0.223 1.604; O 3.593 -0.589 2.327; H 1.616 -1.935 -1.381; H 2.342 -0.468 -1.453; H 3.791 -1.579 -0.012; H 2.424 -2.479 0.670; O 0.653 2.024 -1.204; O -1.152 1.520 1.533; H 0.054 2.757 -0.989; H 1.527 2.324 -0.905; H -1.751 2.119 1.060; H -0.521 2.105 1.983", "its_clusters_with_outer_waters": [{"hydrogen_bonds_given_to_the_outer_waters": 5, "hydrogen_bonds_taken_from_them": 8, "ωB97M-V_charge_on_them_e": -0.23, "B3LYP-D4_bonds_to_the_centre_Å": {"amine N of C₂H₄NO₂": [2.291, 2.31], "carboxyl O of C₂H₄NO₂": [2.382, 2.471], "H₂O": [2.358, 2.411]}, "ωB97M-V_chemical_potential_less_that_with_no_outer_waters_kJ_per_mol": -10.2}], "the_first_cluster's_B3LYP-D4_atoms_Å": "Cd 0.000 0.000 0.000; N 1.962 0.218 -1.163; C 2.040 -0.757 -2.256; C 0.679 -1.150 -2.837; O 0.682 -1.821 -3.899; O -0.369 -0.816 -2.207; H 1.992 1.181 -1.521; H 2.762 0.116 -0.537; H 2.674 -0.402 -3.084; H 2.494 -1.686 -1.877; N -1.679 -1.407 0.734; C -1.414 -2.772 0.265; C 0.074 -3.116 0.276; O 0.886 -2.214 0.648; O 0.410 -4.270 -0.089; H -1.701 -1.372 1.755; H -2.596 -1.093 0.415; H -1.941 -3.532 0.864; H -1.767 -2.874 -0.771; O 0.775 1.575 1.575; O -1.720 1.640 -0.403; O 0.888 -1.498 3.371; H 0.521 2.449 1.190; H 0.226 1.431 2.387; H -2.252 1.250 -1.141; H -2.260 1.565 0.426; H 1.852 -1.279 3.403; H 0.767 -1.780 2.440; O -1.517 -3.419 -4.034; H -0.735 -2.806 -4.037; H -1.540 -3.801 -4.924; O -2.913 1.293 2.012; H -3.318 2.077 2.410; H -2.172 1.051 2.616; O -0.711 0.650 3.612; H -0.672 0.996 4.516; H -0.143 -0.172 3.601; O -1.106 -5.458 -2.134; H -1.232 -4.734 -2.788; H -0.602 -5.050 -1.398; O 3.609 -1.021 3.102; H 3.621 -0.104 2.745; H 3.698 -1.592 2.302; O 0.026 3.662 0.000; H -0.356 4.520 0.238; H -0.729 3.089 -0.280; O 2.136 3.208 -1.812; H 2.943 3.105 -1.259; H 1.421 3.442 -1.184; O 3.585 -2.450 0.716; H 3.660 -3.423 0.630; H 2.608 -2.322 0.630; O -2.850 0.209 -2.437; H -1.984 -0.254 -2.542; H -3.019 0.639 -3.288; O 3.446 1.571 2.043; H 3.627 2.198 2.760; H 2.463 1.602 1.913; O 2.990 -5.169 0.220; H 2.056 -4.853 0.124; H 2.972 -5.773 0.977; O 4.416 2.671 -0.304; H 4.109 2.290 0.554; H 4.961 3.434 -0.059"}], "run_times": ["a search by a learned potential (OrbMol-v2, with a cheap continuum), with single points by B3LYP-D4 in C-PCM water in PySCF, 3 runs (3 to 25 atoms): 18 to 700 s each on 8 vCPUs (AMD EPYC).", "relaxation of the likeliest forms by B3LYP-D4 in C-PCM water, in PySCF, 3 runs (22 to 28 atoms): 423 to 1,210 s each on 8 vCPUs (AMD EPYC).", "a search by a learned potential (OrbMol-v2, with a cheap continuum), with single points and forces by B3LYP-D4 in C-PCM water in PySCF, 2 runs (25 to 28 atoms): 754 to 862 s each on 8 vCPUs (AMD EPYC).", "relaxation of the likeliest forms by B3LYP-D4 in C-PCM water, in PySCF, 2 runs (3 to 9 atoms): 17 to 30 s each on 4 vCPUs (AMD EPYC).", "vibrations by B3LYP-D4 in C-PCM water, in PySCF, 2 runs (3 to 9 atoms): 5 to 64 s each on 4 vCPUs (AMD EPYC, Intel Xeon).", "def2-TZVPD single points in PySCF, in four functionals in SMD water, and in ωB97M-V also in C-PCM and a vacuum, 15 runs (3 to 25 atoms): 11 to 987 s each on 4 vCPUs (AMD EPYC, Intel Xeon).", "vibrations by B3LYP-D4 in C-PCM water, in PySCF, 6 runs (19 to 25 atoms): 331 to 1,090 s each on 16 vCPUs (AMD EPYC, Intel Xeon).", "a search for forms with more bound waters by a learned potential (OrbMol-v2, with a cheap continuum), with single points by B3LYP-D4 in C-PCM water in PySCF, 2 runs (25 to 28 atoms): 70 to 108 s each on 8 vCPUs (AMD EPYC).", "a search of outer waters by a learned potential (OrbMol-v2, with a cheap continuum), 7 runs (45 to 64 atoms): 724 to 1,323 s each on 32 vCPUs (AMD EPYC, Intel Xeon).", "relaxation with outer waters by B3LYP-D4 in C-PCM water, in PySCF, 5 runs (45 to 61 atoms): 525 to 1,038 s each on 16 vCPUs (AMD EPYC).", "def2-TZVPD single points in PySCF, in three functionals in SMD water, 4 runs (58 to 64 atoms): 957 to 1,262 s each on 32 vCPUs (AMD EPYC, Intel Xeon).", "vibrations with outer waters by B3LYP-D4 in C-PCM water, in PySCF, 10 runs (45 to 64 atoms): 1,414 to 3,432 s each on 32 vCPUs (AMD EPYC).", "def2-TZVPD single points in PySCF, in three functionals in SMD water, 3 runs (45 atoms): 602 to 894 s each on 16 vCPUs (AMD EPYC).", "a search by a learned potential (OrbMol-v2, with a cheap continuum), with single points and forces by B3LYP-D4 in C-PCM water in PySCF (34 atoms): 1,094 s on 16 vCPUs (AMD EPYC).", "relaxation of the likeliest forms by B3LYP-D4 in C-PCM water, in PySCF (34 atoms): 1,262 s on 16 vCPUs (AMD EPYC).", "def2-TZVPD single points in PySCF, in four functionals in SMD water, and in ωB97M-V also in C-PCM and a vacuum (28 atoms): 758 s on 8 vCPUs (AMD EPYC).", "relaxation with outer waters by B3LYP-D4 in C-PCM water, in PySCF, 2 runs (61 to 64 atoms): 822 to 1,170 s each on 32 vCPUs (AMD EPYC)."]}